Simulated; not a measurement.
{"formula": "TiNi6Ga", "space_group": "P4/mmm", "property": "magnetic ground state among collinear orders", "method": {"name": "r²SCAN", "program": "dft", "known_error": "On metals of V to Ni other than oxides and halides in our tests, it told rightly whether a magnet has a net moment or is an antiferromagnet in 82 of 96, made strong magnets' net moments 14% too large on average, and gave moments to 13 of 22 that have no magnetic order. Its competing phases and elements may have used any of our builds. Put on one zero, their energies agreed within 0.13 meV per atom in nine of ten, but about one magnetic run in fifty ended in another state."}, "notes": ["The moments are spins alone, and a site's is that within a sphere whose radius is about 0.4 of its atom's shortest bond.", "A label such as Ni1 counts that element's sites, in the structure's order.", "Moments that are too large can reverse the polarisation's sign, as they do in iron.", "In our tests r²SCAN made most magnetic metals' net moments too large, a few by over half. A weak moment can be several times too large, and even a large one may not be real."], "caution": "Some of these results are doubtful; see the notes after them.", "values": {"magnetic_order": "ferromagnetic", "kind_of_order_is_decided_in_this_method": false, "net_moment_μB_per_formula_unit": 0.58, "magnetisation_T": 0.075, "site_moments_μB": {"Ti": -0.08, "Ni1": 0.09, "Ni2": 0.19, "Ni3": 0.13}, "spin_polarisation_at_fermi_level_percent": -70, "list_of_orders": [{"order": "parallel spins", "energy_meV_per_magnetic_atom": 0}, {"order": "no moments", "energy_meV_per_magnetic_atom": 3.4}]}, "structure": {"cell": {"a": 3.568, "c": 7.042}, "sites": [["Ti", "1a", 0, 0, 0], ["Ni", "1c", 0.5, 0.5, 0], ["Ni", "1d", 0.5, 0.5, 0.5], ["Ni", "4i", 0, 0.5, 0.2521], ["Ga", "1b", 0, 0, 0.5]], "relaxed_in": "r²SCAN", "starting_structure": "a calculated one from the Materials Project"}, "ground_state": {"method": "r²SCAN", "program": "dft", "energy_above_hull_meV_per_atom": 0}, "notes_on_the_results": {"notes": ["By their coarse meshes of k-points, the list's energies can be several meV off.", "The polarisation is averaged over about 0.1 eV, and is negative since it favours the minority spin.", "The magnetic order is undecided, since the lowest states are too close to rank with confidence. One of them has no moments, and the values are for another. DFT often gives a metal weak moments that the real one lacks, so this one's may not be real.", "No state is clearly lower than this one, of those found from eight collinear starts. The list's distances and energies, per magnetic atom, are from rougher runs with fewer k-points, on the structure relaxed from parallel spins. With the two compared states relaxed and with the full k-points, the best other state lies 2.9 meV per magnetic atom higher. One rougher run, whose opposed spins are slight within the atomic spheres, ended 2.1 meV per magnetic atom above parallel spins, and isn't counted among the other states. The atoms that count as magnetic here are 5/6 of the Ni."]}}